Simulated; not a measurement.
{"formula": "ZrNb3", "space_group": "Immm", "property": "optical response and colour of a metal", "method": {"name": "r²SCAN", "program": "dft", "known_error": "In our tests on 21 metals, its reflectance near 633 nm missed the measured one by 4 percentage points in the median, but by 19 to 28 in copper, TiN and AuAl₂, and in an earlier test by 38 in VN."}, "notes": ["The spectrum is that of independent particles, without local fields or spin–orbit coupling. The free electrons' damping isn't calculated, but taken as 0.1 eV. The transitions between bands are smeared by 0.1 eV, and their lifetimes, which would smooth peaks and dips, are left out.", "A reflectance is a flat surface's at normal incidence, and the colour is that of its mirror reflection in daylight. They and ε are means over polarisations. The film is free-standing and has that mean ε, and the sunlight is AM1.5G. The sphere is far smaller than the wavelength, and a value for a range is a mean over photon energy.", "The lowest plasmon is taken as the first energy at which ε₁ rises through zero with an ε₂ under 2, or under 5 if that zero is sharp. The strongest peak of energy loss can lie far higher. Over 8 eV ε₁ often grazes zero, so the plasmon can be many eV wide, and another zero could have counted. Its energy hasn't been tested against measurement."], "values": {"unscreened_plasma_energy_of_free_electrons_eV": 6.59, "least_unscreened_plasma_energy_over_polarisations_eV": 6.19, "polarisation_of_plasmon_and_onset": "along a", "lowest_plasmon_eV": 10.2, "interband_onset_eV": null, "reflectance_percent": {"450 nm": 53, "550 nm": 54, "633 nm": 60, "650 nm": 63}, "permittivity_at_633_nm": {"ε1": -6.7, "ε2": 14}, "interband_ε2": {"0.5 eV": 81, "0.75 eV": 57, "1 eV": 49, "1.25 eV": 32, "1.5 eV": 21, "2 eV": 14, "3 eV": 17, "5 eV": 15}, "plasmonic_quality_−ε1/ε2_at_633_nm": 0.46, "colour_CIELAB": {"L*": 79, "a*": 3, "b*": 2, "C*": 4}, "sunlight_absorbed_by_an_opaque_piece_percent": 31, "daylight_through_a_10_nm_film_percent": 27, "width_of_hyperbolic_range_eV": 0.0, "absorption_of_a_small_sphere_in_water_um2_per_um3": {"400 to 700 nm": 15, "700 to 1350 nm": 3.1}, "mean_interband_ε2_from_800_to_2500_nm": 46}, "structure": {"cell": {"a": 3.357, "b": 4.88, "c": 9.347}, "sites": [["Zr", "2a", 0, 0, 0], ["Nb", "2c", 0.5, 0.5, 0], ["Nb", "4j", 0.5, 0, 0.263]], "relaxed_in": "r²SCAN", "starting_structure": "a calculated one, made by putting other elements into a structure from the Materials Project or the Crystallography Open Database and relaxing it with the learned potential PET-OMat"}, "ground_state": {"method": "r²SCAN", "program": "dft", "energy_above_hull_meV_per_atom": 72, "magnetic_order": "none"}, "notes_on_the_results": {"notes": ["The free electrons' plasma energy is 6.59 eV (7.2 along a, 6.3 along b and 6.2 along c). The plasmon is given for light polarised along a, where the crystal conducts best. That polarisation's ε₁ first rises through zero at 2.61 eV, but with an ε₂ of 16 that is too damped to count as a plasmon. The lowest zero that is sharp, or has little loss, is the plasmon at 10.20 eV.", "Up to 8 eV, the mean ε₂ of the transitions between bands has a local peak of 20 at 4.5 eV. For light polarised along a, the ε₂ of the transitions between bands is already over 1 at 0.3 eV, the lowest energy that is looked at, so no onset is given. A clear window, in which it stays under 1 just above the plasmon, is looked for only where the plasmon lies under 5 eV.", "The absorption of a small sphere of it in water has no strong, clear peak between 0.5 and 5 eV, but rises to 32 μm² per μm³ by 5 eV. The sphere's plasmon needs ε₁ near −3.5 and a small ε₂.", "From 3.77 eV to 4.36 eV, ε₁ is negative for one polarisation and positive for another, and that is the widest of several such stretches. But to count as hyperbolic it has to be larger in size than ε₂ in both, and no such range is 0.05 eV wide. Within that stretch it comes nearest at 3.89 eV, where ε is 0.41 + 15i along a, 0.91 + 14i along b and −1.0 + 16i along c."]}, "run_times": {"this_property": ["r²SCAN single point with independent-particle optics (4 atoms, 960 k-points, 480-point k-mesh for the optics, 71 bands, k·p interpolation between the k-points): 52 s on 4 vCPUs (AMD EPYC)."]}}